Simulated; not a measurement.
{"formula": "Ni3FeSn2(PO4)6", "space_group": "R3", "property": "band gap", "method": {"name": "HSE06, without phonons or spin–orbit coupling", "program": "dft", "known_error": "In our tests HSE06 and r²SCAN disagreed on which magnets are half-metals, as on Co₂MnSi and Co₂FeSi, and we have no test of one spin's gap against measurement."}, "notes": ["HSE06 exaggerates a metal's splitting of the spins, and can make a half-metal of one that really has no such gap, or no moments.", "The calculation keeps the crystal's symmetry, so it could miss a gap that needs orbitals or charges to order, or atoms to pair.", "The remaining notes are on the crystal's structure and ground state.", "r²SCAN+U can choose the wrong magnetic order, or give one to a crystal that really has none."], "caution": "The crystal's structure or ground state is in some doubt; see the notes after the results.", "values": {"band_gap_eV": 0.0, "gap_of_one_spin_eV": 3.72, "sizes_of_the_largest_moments_within_atomic_spheres_μB": {"Fe": 3.98, "Ni": 1.83}}, "structure": {"cell": {"a": 8.61, "c": 20.279}, "sites": [["Ni", "3a", 0, 0, 0], ["Ni", "3a", 0, 0, 0.2065], ["Ni", "3a", 0, 0, 0.4992], ["Fe", "3a", 0, 0, 0.7023], ["Sn", "3a", 0, 0, 0.3535], ["Sn", "3a", 0, 0, 0.8534], ["P", "9b", -0.0006, 0.7031, 0.1032], ["P", "9b", 0.0363, 0.3687, 0.2683], ["O", "9b", -0.0059, 0.8243, 0.4256], ["O", "9b", 0.0068, 0.1762, 0.2818], ["O", "9b", 0.0053, 0.8326, 0.7794], ["O", "9b", 0.0052, 0.7978, 0.1659], ["O", "9b", 0.0143, 0.2065, 0.6633], ["O", "9b", 0.1366, 0.679, 0.708], ["O", "9b", 0.1375, 0.4531, 0.2065], ["O", "9b", 0.1648, 0.4903, 0.5917]], "relaxed_in": "r²SCAN+U (U = 2.4 eV on Ni and 2.5 eV on Fe)", "starting_structure": "a calculated one from the Alexandria database"}, "ground_state": {"method": "r²SCAN+U", "program": "dft", "energy_above_hull_meV_per_atom": 110, "band_gap_eV": 0.0, "band_gap_with_spin_orbit_eV": 0.0, "magnetic_order": "ferrimagnetic", "kind_of_order_is_decided_in_this_method": false}, "notes_on_the_results": {"notes": ["It is a half-metal in HSE06: the minority spin has a gap of 3.72 eV, with the Fermi level about 0.4 eV above the gap's lower edge.", "In r²SCAN+U it is a half-metal too.", "The remaining notes are on the crystal's structure and ground state.", "The magnetic order is undecided, since the lowest states are too close to rank with confidence.", "The Fe ions lie on a symmetry axis and, by a rough count from the net moment, may have their d level partly filled, and no run started from a Jahn–Teller distortion that alternates from ion to ion. So r²SCAN+U could have missed a gap that needs such a distortion, or an order of the orbitals or charges.", "The ground state's Fermi level lies less than 0.1 eV below a gap of about 2.4 eV, with 1 hole between them for every 36 atoms. A functional without exact exchange, or a high symmetry, can spread out a carrier that the real crystal traps.", "The crystal comes out as a metal with its U, which suits insulators: a U favours moments, and an order of charges or orbitals that would open a gap can be missed."]}, "run_times": {"this_property": ["HSE06 single point with band energies, 2 runs (36 atoms, 50 k-points, bands at 3 k-points, spin-polarised): 11 to 15 min each on 32 vCPUs (AMD EPYC).", "PBEsol+U single point, 2 runs (36 atoms, 9 k-points, spin-polarised): 15 to 17 s each on 4 vCPUs (AMD EPYC).", "PBEsol+U search for the lowest filling of the orbitals (36 atoms, 9 k-points, spin-polarised, light settings): 24 s on 4 vCPUs (AMD EPYC).", "Together these used 14 vCPU-hours."]}}